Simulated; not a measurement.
{"formula": "Pd4Au3Pb", "space_group": "I4/mmm", "property": "relaxed structure and formation energy", "method": {"name": "r²SCAN", "program": "our DFT code", "known_error": "On alloys and other crystals with few anions or none in our tests, it missed measured formation enthalpies by 0.05 eV per atom and volumes by 1.5% on average. Its competing phases and elements may have used any of our builds. Put on one zero, their energies agreed within 0.13 meV per atom in nine of ten, but about one magnetic run in fifty ended in another state."}, "notes": ["A learned potential took the relaxation's first steps, and DFT finished it. No distortion of lower symmetry was looked for, except any that an order of spins or orbitals brings, so the crystal may be unstable against one.", "The values with spin–orbit coupling rest on a further run, with no atom moved. All the others leave it out. In our tests on six compounds, our DFT code and VASP differed by 0.01 eV per atom on average in the coupling's effect on the formation energy.", "The hull is built from a list of measured and predicted phases of these elements, in the same method. Most of those were relaxed by a learned potential and then loosely by DFT, which in a few left the potential's cell as it was.", "In our tests the cohesive energies of 22 transition metals missed by 0.4 eV per atom on average, and a compound carries its elements' errors in proportion.", "Without spin–orbit coupling, which lowers free atoms of Tl, Pb, Bi and Po, the cohesive energy is too high.", "The states at the Fermi level are averaged over about 0.1 eV.", "A label such as Au1 counts that element's sites, in the structure's order.", "The formation energy is relative to fcc Pd (ferromagnetic in r²SCAN, unlike the real metal; the moments lower that metal by about 10 meV per Pd atom), fcc Au and fcc Pb.", "Our list of phases has no other structure of this formula, so none was compared."], "structure": {"cell": {"a": 4.268, "c": 14.844}, "sites": [["Pd", "8g", 0, 0.5, 0.1263], ["Au", "2a", 0, 0, 0], ["Au", "4e", 0, 0, 0.2484], ["Pb", "2b", 0, 0, 0.5]], "relaxed_in": "r²SCAN", "before_relaxation": {"source": "a calculated one from the Alexandria database", "space_group": "I4/mmm", "cell": {"a": 4.284, "c": 15.147}, "sites": [["Pd", "8g", 0, 0.5, 0.1262], ["Au", "2a", 0, 0, 0], ["Au", "4e", 0, 0, 0.2485], ["Pb", "2b", 0, 0, 0.5]]}}, "values": {"formation_energy_eV_per_atom": -0.186, "energy_above_hull_meV_per_atom": 19, "cohesive_energy_eV_per_atom": 3.87, "band_gap_eV": 0.0, "states_at_fermi_level_per_eV_per_atom": 0.39, "unenhanced_sommerfeld_coefficient_mJ_per_K2_per_mol_of_atoms": 0.92, "density_g_per_cm3": 15.03, "volume_Å3_per_atom": 16.9, "magnetic_order": "none", "formation_energy_with_spin_orbit_eV_per_atom": -0.175, "band_gap_with_spin_orbit_eV": 0.0, "states_at_fermi_level_with_spin_orbit_per_eV_per_atom": 0.41, "dimensions_of_bonding": 3, "is_polar": false, "nearest_neighbours_Å": {"Pd–Au": 2.8, "Pd–Pb": 2.84}, "neighbours": {"Pd": "6 Au (2 at 2.80, 2 at 2.83 and 2 at 2.84 Å), 2 Pb at 2.84 Å and 4 Pd at 3.02 Å [cuboctahedron]", "Au1": "8 Pd at 2.84 Å and 4 Pb at 3.02 Å [cuboctahedron]", "Au2": "8 Pd (4 at 2.80 and 4 at 2.83 Å) and 4 Au at 3.02 Å [cuboctahedron]", "Pb": "8 Pd at 2.84 Å and 4 Au at 3.02 Å [cuboctahedron]"}, "lowest_mixture_of_other_formulas": [{"formula": "Pd3Pb", "space_group": "Pm-3m", "share_of_atoms": 0.5, "formation_energy_eV_per_atom": -0.317, "structure_is_from": "the Materials Project"}, {"formula": "PdAu3", "space_group": "P4/mmm", "share_of_atoms": 0.5, "formation_energy_eV_per_atom": -0.094, "structure_is_by_analogy": true}], "energy_above_that_mixture_meV_per_atom": 19}, "notes_on_the_results": {"notes": ["The relaxed crystal is itself among the listed phases, one from Alexandria.", "No lower state came from starting with parallel spins."]}, "run_times": {"relaxation_and_ground_state": ["The learned potential PET-MAD, first guess at the structure, which DFT may not use (8 atoms): 11 s on 4 vCPUs (AMD EPYC).", "Our DFT code, r²SCAN single point, 5 runs (8 atoms): from 5 s (243 k-points, light settings) to 14 s (800 k-points) on 4 vCPUs, summing to 46 s.", "Our DFT code, r²SCAN relaxation, 2 runs (8 atoms): 15 s (288 k-points, 8 steps) and 43 s (800 k-points, 6 steps) on 4 vCPUs (Intel Xeon 6975P-C).", "Our DFT code, r²SCAN single point with band energies (8 atoms, 400 k-points, bands at 172 k-points): 31 s on 4 vCPUs (Intel Xeon 6975P-C).", "Our DFT code, r²SCAN single point with density of states (8 atoms, 147 k-points, 1,176-point k-mesh for the density of states): 19 s on 4 vCPUs (AMD EPYC).", "Our DFT code, r²SCAN+SOC single point with density of states (8 atoms, 147 k-points, 1,176-point k-mesh for the density of states): 4 s on one H100 GPU.", "Together these used 11 vCPU-minutes and 4 s of an H100."]}}